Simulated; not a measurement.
{"material": "Fm-3m Co₂FeAl(111) on P6₃/mmc Ta₃AlC₂(0001)", "family": "joints between two conductors", "design": {"substrate": "Ta3AlC2", "film": "Co2FeAl", "fit": 1}, "method": "One abrupt interface between two stoichiometric slabs in vacuum, at 0 K, with the film strained to the substrate. Indices are on the axes of each space group's standard setting. Each crystal was relaxed beforehand in r²SCAN+rVV10 in VASP. The learned potential PET-MAD ranked its faces and endings, and with D3 chose the arrangement, and but for magnetic metals and some other magnets set the film's thinning and inner displacements and each slab's far face, which DFT holds as they are. r²SCAN+rVV10 in our DFT code (PAW, 480 eV, dipole correction) relaxed up to 6 Å on each side of the interface, and the same atoms of each slab alone, for up to three pairs of endings. The values are those of the pair with the highest work of separation less the cost of its two cuts, which is the potential's less what the bare slabs gain in DFT.", "check_against_measurements": {"summary": "The works were compared with published values for 30 pairs. The 6 pairs of solid elements, whose values rest on estimated surface energies, were 0.27 J/m² off (root mean square), but the 24 of a metal on a carbide, nitride or boride, mostly measured as liquid drops and then raised by 28% (the median by which the solid metals' calculated surface energies exceed their liquids' measured surface tensions), were 1.3 J/m² too high on average, and their differences hardly beat predicting none (1.15 against 1.26 J/m²). The work functions of 41 faces, nearly all of elements, were 0.31 eV off, and 0.11 eV too low on average. Works between other compounds, and the distance, are unchecked. About a fifth of the library was added after this comparison: most of its magnets, ordered alloys and semimetals, every crystal of over 24 atoms, and those with Pr, Nd or a noble gas.", "properties": {"work of separation": {"bar": "missed, with an error in a change of 1.18 J/m², against a bar of 0.45 and 1.44 for predicting no change", "least_change_taken_as_resolved": "1.45 J/m²"}, "contact potential": {"bar": "missed, with an error in a change of 0.41 eV, against a bar of 0.30 and 0.82 for predicting no change", "least_change_taken_as_resolved": "0.45 eV"}}}, "warnings": ["Nothing tests how far the two crystals would react in time, or whether this interface could be grown. Other faces, endings or oxygen contents can give very different values."], "substrate": {"formula": "Ta3AlC2", "space_group": "P6_3/mmc", "lattice_lengths_A": [3.081, 3.081, 19.154], "face": "(0001)", "cells_in_the_ending": 1, "outer_planes_before_relaxing": "Ta, C at 1.3 Å, Ta at 2.6 Å", "on_the_relaxed_bare_face": "each element's outermost atom lies at a depth of 0.0 Å for Ta, 1.2 Å for C and 7.3 Å for Al", "bare_work_function_eV": 5.08}, "film": {"formula": "Co2FeAl", "space_group": "Fm-3m", "lattice_lengths_A": [5.644, 5.644, 5.644], "face": "(111)", "cells_in_the_ending": 1, "outer_planes_before_relaxing": "Co, Fe at 0.8 Å, Co at 1.6 Å, Al at 2.4 Å", "on_the_relaxed_bare_face": "each element's outermost atom lies at a depth of 0.0 Å for Co, 0.8 Å for Fe and 2.4 Å for Al", "note": "The lattice lengths are the unstrained crystal's, and the bare levels the strained film's.", "bare_work_function_eV": 4.16}, "fit": "4 cells of Co₂FeAl(111) on 7 of Ta₃AlC₂(0001), with [1-10] along [5-4-10], in 57.6 Å² and 148 atoms; the film is strained by +2.1% and +2.1% in the plane and −2.4% along its normal", "values": {"work_of_separation_J_per_m2": 4.79, "shortest_distance_across_A": 2.29, "contact_potential_eV": -0.92}, "standard_errors": {"work_of_separation_J_per_m2": 0.18, "contact_potential_eV": 0.07, "shortest_distance_across_A": 0.04}, "definitions": {"work_of_separation_J_per_m2": "The energy to part the interface into two relaxed slabs, with the film still strained.", "shortest_distance_across_A": "The shortest distance between an atom of the substrate and one of the film.", "contact_potential_eV": "The film's work function less the substrate's, on the bare faces that join.", "standard_errors": "Rough allowances for tied endings, a field in a slab, charge in r²SCAN's bands or a semimetal's gap on the k-mesh. They aren't statistical, and leave out the method's own error."}, "search": ["the learned potential PET-MAD, with D3's dispersion, relaxed 96 placings of 6 pairs of endings, and has a work of separation of 5.22 J/m² for this one", "Ta₃AlC₂ ends, before relaxing and in one cell of its face, in Ta, C at 1.3 Å, Ta at 2.6 Å", "Co₂FeAl ends, before relaxing and in one cell of its face, in Co, Fe at 0.8 Å, Co at 1.6 Å, Al at 2.4 Å", "the potential has no spin, and was given Ni in place of Co and Cr in place of Fe", "in the search, ferromagnetic Co₂FeAl kept its bulk's structure throughout"], "other_endings": ["in the same DFT with Ta₃AlC₂ ending in Al, Ta at 2.2 Å, which ranks 0.24 J/m² behind: contact potential −0.04 eV and work of separation 4.60 J/m², with a bare work function of 4.20 eV for Ta₃AlC₂ and Fe–Al nearest across (its joined cell's furthest atom, of Al, moved 1.21 Å; less sure, for a rearranged joined cell)", "in the same DFT with Co₂FeAl ending in Fe, Co at 0.8 Å, Al at 1.6 Å, Co at 2.4 Å, which ranks 0.57 J/m² behind: contact potential −0.78 eV and work of separation 4.42 J/m², with a bare work function of 4.30 eV for Co₂FeAl and Fe–Ta nearest across (its joined cell's furthest atom, of Co, moved 0.29 Å)", "another pair of endings ties with the first, in this ranking or in the potential's alone, so its values could have come first"], "bonding": "shortest distance across 2.29 Å (Co–Ta, the film's atom first); contacts within 1.17 times their covalent radii and 0.7 Å of both atoms' shortest: Co–Ta 26.1 per nm² at 2.29–3.24 Å, Fe–Ta 12.2 per nm² at 2.64–2.93 Å", "structure": {"cell_A": [[-1.541, 8.005, 0.0], [-6.163, -5.337, 0.0], [0.0, 0.0, 44.8]], "symbols": "Al Ta C Ta C Ta Al Ta C Ta C Ta Al Ta C Ta C Ta Al Ta C Ta C Ta Al Ta C Ta C Ta Al Ta C Ta C Ta Al Ta C Ta C Ta Al Ta C Ta C Ta Al Ta C Ta C Ta Al Ta C Ta C Ta Al Ta C Ta C Ta Al Ta C Ta C Ta Al Ta C Ta C Ta Al Ta C Ta C Ta Al Co Fe Co Al Co Fe Co Al Co Fe Co Al Co Fe Co Al Co Fe Co Al Co Fe Co Al Co Fe Co Al Co Fe Co Al Co Fe Co Al Co Fe Co Al Co Fe Co Al Co Fe Co Al Co Fe Co Al Co Fe Co Al Co Fe Co Al Co Fe Co", "substrate_atoms": 84, "positions_from_the_learned_potential_A": [[-4.62, -2.67, 7.06], [-4.63, -0.89, 9.26], [-3.08, -1.78, 10.5], [-4.62, -2.67, 11.82], [-4.62, -0.89, 13.12], [-3.08, -1.78, 14.39], [-4.62, -2.67, 16.6], [-3.08, -1.78, 18.82], [-4.63, -0.91, 20.07], [-4.63, -2.72, 21.39], [-3.03, -1.83, 22.63], [-4.55, -0.94, 23.78], [-6.16, -0.01, 7.06], [-6.17, 1.78, 9.26], [-4.62, 0.89, 10.5], [-6.16, -0.0, 11.82], [-6.16, 1.78, 13.12], [-4.62, 0.89, 14.39], [-6.16, -0.0, 16.6], [-4.62, 0.89, 18.82], [-6.16, 1.77, 20.06], [-6.19, -0.01, 21.38], [-4.69, 0.86, 22.64], [-6.17, 1.75, 24.08], [-3.08, -0.01, 7.06], [-3.08, 1.78, 9.26], [-1.54, 0.89, 10.5], [-3.08, -0.0, 11.82], [-3.08, 1.78, 13.12], [-1.54, 0.89, 14.39], [-3.08, -0.0, 16.6], [-1.54, 0.89, 18.82], [-3.09, 1.79, 20.07], [-3.08, -0.0, 21.31], [-1.53, 0.96, 22.64], [-3.16, 1.74, 23.78], [-4.62, 2.66, 7.06], [-4.63, 4.45, 9.26], [-3.08, 3.56, 10.5], [-4.62, 2.67, 11.82], [-4.62, 4.45, 13.12], [-3.08, 3.56, 14.39], [-4.62, 2.67, 16.6], [-3.08, 3.56, 18.82], [-4.62, 4.45, 20.06], [-4.66, 2.69, 21.4], [-3.08, 3.56, 22.71], [-4.59, 4.46, 24.07], [-1.54, 8.0, 7.06], [-6.17, -3.56, 9.26], [-6.16, 3.56, 10.5], [0.0, 0.0, 11.82], [-6.16, -3.56, 13.12], [-6.16, 3.56, 14.39], [0.0, 0.0, 16.6], [-6.16, 3.56, 18.82], [-6.16, -3.56, 20.06], [-7.65, 2.68, 21.39], [-6.16, 3.56, 22.78], [-6.19, -3.54, 24.07], [-1.54, 2.66, 7.06], [-1.54, 4.45, 9.26], [-6.16, -1.78, 10.5], [-1.54, 2.67, 11.82], [-1.54, 4.45, 13.12], [-6.16, -1.78, 14.39], [-1.54, 2.67, 16.6], [-6.16, -1.78, 18.82], [-1.54, 4.45, 20.03], [-1.53, 2.7, 21.38], [-6.17, -1.79, 22.71], [-1.54, 4.45, 24.01], [-3.08, 5.33, 7.06], [-1.54, -0.89, 9.26], [-1.54, 6.23, 10.5], [-3.08, 5.34, 11.82], [-1.54, -0.89, 13.12], [-1.54, 6.23, 14.39], [-3.08, 5.34, 16.6], [-1.54, 6.23, 18.82], [-1.52, -0.89, 20.07], [-3.05, 5.31, 21.37], [-1.53, 6.22, 22.71], [-1.53, -0.8, 23.77], [-3.08, 6.23, 37.74], [-3.08, 0.01, 36.94], [-3.85, -2.22, 36.14], [-3.08, 6.23, 35.35], [-3.08, 0.01, 34.55], [-3.85, -2.22, 33.76], [-3.08, 6.23, 32.96], [-3.08, 0.01, 32.17], [-3.85, -2.22, 31.37], [-3.08, 6.23, 30.58], [-3.08, 0.01, 29.78], [-3.85, -2.22, 28.99], [-3.08, 6.23, 28.19], [-3.08, 0.01, 27.39], [-3.85, -2.22, 26.6], [-3.08, 6.23, 25.8], [-2.31, 2.23, 37.74], [-3.85, 4.01, 36.94], [-4.62, 1.79, 36.14], [-2.31, 2.23, 35.35], [-3.85, 4.01, 34.55], [-4.62, 1.79, 33.76], [-2.31, 2.23, 32.96], [-3.85, 4.01, 32.17], [-4.62, 1.79, 31.37], [-2.31, 2.23, 30.58], [-3.85, 4.01, 29.78], [-4.62, 1.79, 28.99], [-2.31, 2.23, 28.19], [-3.85, 4.01, 27.39], [-4.62, 1.79, 26.6], [-2.31, 2.23, 25.8], [-6.16, 3.57, 37.74], [-6.16, -2.66, 36.94], [-0.77, 0.45, 36.14], [-6.16, 3.57, 35.35], [-6.16, -2.66, 34.55], [-0.77, 0.45, 33.76], [-6.16, 3.57, 32.96], [-6.16, -2.66, 32.17], [-0.77, 0.45, 31.37], [-6.16, 3.57, 30.58], [-6.16, -2.66, 29.78], [-0.77, 0.45, 28.99], [-6.16, 3.57, 28.19], [-6.16, -2.66, 27.39], [-0.77, 0.45, 26.6], [-6.16, 3.57, 25.8], [-5.39, -0.44, 37.74], [-6.93, 1.34, 36.94], [-1.54, 4.46, 36.14], [-5.39, -0.44, 35.35], [-6.93, 1.34, 34.55], [-1.54, 4.46, 33.76], [-5.39, -0.44, 32.96], [-6.93, 1.34, 32.17], [-1.54, 4.46, 31.37], [-5.39, -0.44, 30.58], [-6.93, 1.34, 29.78], [-1.54, 4.46, 28.99], [-5.39, -0.44, 28.19], [-6.93, 1.34, 27.39], [-1.54, 4.46, 26.6], [-5.39, -0.44, 25.8]], "relaxed_positions_A": [[-4.62, -2.67, 7.06], [-4.63, -0.89, 9.26], [-3.08, -1.78, 10.5], [-4.62, -2.67, 11.82], [-4.62, -0.89, 13.12], [-3.08, -1.78, 14.39], [-4.62, -2.67, 16.6], [-3.08, -1.78, 18.82], [-4.63, -0.9, 20.07], [-4.62, -2.68, 21.39], [-3.05, -1.81, 22.66], [-4.56, -0.91, 23.87], [-6.16, -0.01, 7.06], [-6.17, 1.78, 9.26], [-4.62, 0.89, 10.5], [-6.16, 0.0, 11.82], [-6.16, 1.78, 13.12], [-4.62, 0.89, 14.39], [-6.16, 0.0, 16.6], [-4.62, 0.89, 18.82], [-6.16, 1.78, 20.08], [-6.17, -0.01, 21.4], [-4.66, 0.88, 22.67], [-6.19, 1.76, 24.05], [-3.08, -0.01, 7.06], [-3.08, 1.78, 9.26], [-1.54, 0.89, 10.5], [-3.08, 0.0, 11.82], [-3.08, 1.78, 13.12], [-1.54, 0.89, 14.39], [-3.08, 0.0, 16.6], [-1.54, 0.89, 18.82], [-3.08, 1.79, 20.07], [-3.08, -0.0, 21.32], [-1.53, 0.93, 22.66], [-3.12, 1.73, 23.88], [-4.62, 2.66, 7.06], [-4.63, 4.45, 9.26], [-3.08, 3.56, 10.5], [-4.62, 2.67, 11.82], [-4.62, 4.45, 13.12], [-3.08, 3.56, 14.39], [-4.62, 2.67, 16.6], [-3.08, 3.56, 18.82], [-4.62, 4.44, 20.07], [-4.64, 2.67, 21.4], [-3.08, 3.54, 22.72], [-4.59, 4.43, 24.05], [-1.54, 8.0, 7.06], [-6.17, -3.56, 9.26], [-6.16, 3.56, 10.5], [0.0, 0.0, 11.82], [-6.16, -3.56, 13.12], [-6.16, 3.56, 14.39], [0.0, 0.0, 16.6], [-6.16, 3.56, 18.82], [-6.16, -3.56, 20.07], [-7.69, 2.67, 21.39], [-6.16, 3.55, 22.73], [-6.16, -3.54, 24.04], [-1.54, 2.66, 7.06], [-1.54, 4.45, 9.26], [-6.16, -1.78, 10.5], [-1.54, 2.67, 11.82], [-1.54, 4.45, 13.12], [-6.16, -1.78, 14.39], [-1.54, 2.67, 16.6], [-6.16, -1.78, 18.82], [-1.54, 4.45, 20.07], [-1.54, 2.68, 21.4], [-6.16, -1.78, 22.72], [-1.54, 4.44, 23.99], [-3.08, 5.33, 7.06], [-1.54, -0.89, 9.26], [-1.54, 6.23, 10.5], [-3.08, 5.34, 11.82], [-1.54, -0.89, 13.12], [-1.54, 6.23, 14.39], [-3.08, 5.34, 16.6], [-1.54, 6.23, 18.82], [-1.53, -0.9, 20.07], [-3.08, 5.32, 21.4], [-1.55, 6.22, 22.72], [-1.55, -0.83, 23.87], [-3.07, 6.23, 37.7], [-3.07, 0.0, 36.91], [-3.84, -2.22, 36.11], [-3.07, 6.23, 35.32], [-3.07, 0.0, 34.52], [-3.84, -2.22, 33.73], [-3.07, 6.23, 32.93], [-3.07, 0.0, 32.14], [-3.84, -2.22, 31.34], [-3.07, 6.24, 30.52], [-3.07, 0.01, 29.68], [-3.83, -2.21, 28.87], [-3.07, 6.25, 28.16], [-3.07, 0.01, 27.03], [-3.88, -2.19, 26.42], [-3.05, 6.01, 25.85], [-2.3, 2.23, 37.7], [-3.84, 4.01, 36.91], [-4.61, 1.78, 36.11], [-2.3, 2.23, 35.32], [-3.84, 4.01, 34.52], [-4.61, 1.78, 33.73], [-2.3, 2.23, 32.93], [-3.84, 4.01, 32.14], [-4.61, 1.78, 31.34], [-2.3, 2.22, 30.52], [-3.84, 4.01, 29.69], [-4.61, 1.78, 28.87], [-2.31, 2.23, 28.16], [-3.87, 3.99, 27.16], [-4.56, 1.82, 26.42], [-2.1, 2.34, 25.85], [-6.15, 3.56, 37.7], [-6.15, -2.66, 36.91], [-0.76, 0.45, 36.11], [-6.15, 3.56, 35.32], [-6.15, -2.66, 34.52], [-0.76, 0.45, 33.73], [-6.15, 3.56, 32.93], [-6.15, -2.66, 32.14], [-0.76, 0.45, 31.34], [-6.15, 3.56, 30.53], [-6.14, -2.67, 29.69], [-0.76, 0.46, 28.87], [-6.15, 3.56, 28.18], [-6.11, -2.68, 27.16], [-0.76, 0.39, 26.41], [-6.15, 3.57, 25.84], [-5.38, -0.44, 37.7], [-6.92, 1.34, 36.91], [-1.53, 4.45, 36.11], [-5.38, -0.44, 35.32], [-6.92, 1.34, 34.52], [-1.53, 4.45, 33.73], [-5.38, -0.44, 32.93], [-6.92, 1.34, 32.14], [-1.53, 4.45, 31.34], [-5.37, -0.44, 30.52], [-6.92, 1.35, 29.69], [-1.53, 4.45, 28.96], [-5.37, -0.44, 28.16], [-6.92, 1.38, 27.16], [-1.52, 4.45, 26.63], [-5.57, -0.32, 25.85]], "largest_force_eV_per_A": 0.026}, "run_times": ["structure search with the learned potential PET-MAD and D3 (148 atoms): 248 s on 16 vCPUs (AMD EPYC).", "r²SCAN+rVV10 relaxation of a slab in our DFT code, 7 runs (64 to 148 atoms): 86 to 3,312 s each on 16 vCPUs (AMD EPYC).", "r²SCAN+rVV10 single point of a slab in our DFT code, 2 runs (148 atoms): 953 to 1,459 s each on 60 vCPUs (AMD EPYC).", "r²SCAN+rVV10 single point of a slab in our DFT code, 4 runs (64 to 84 atoms): 105 to 680 s each on 16 vCPUs (AMD EPYC, Intel Xeon).", "r²SCAN+rVV10 single point of a slab in our DFT code (148 atoms): 7,349 s on 60 vCPUs (Intel Xeon)."]}